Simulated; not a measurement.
{"material": "amorphous SiO₂/largely crystalline HfO₂ with an oxide layer of 75% Be and 25% Y", "family": "dipole layers between amorphous silica and largely crystalline hafnia", "design": {"dopant": "Be", "codopant": "Y", "share": 25}, "added_cations_1e14_per_cm2": {"Be": 5.44, "Y": 1.81}, "method": "Learned potentials made this structure. NEP89 quenched the two films, and PET-MAD relaxed them, and then, with every mass set to 25 u, melted the middle of the stack at 5000 K, held it at 3200 K for 4.5 ps, cooled it to 1400 K in 9 ps and then to 100 K, and relaxed it. r²SCAN at 500 eV (PAW, Γ point, dipole correction) then relaxed it for up to 12 steps, towards 0.12 eV/Å. Atoms tagged 0 stayed where the potentials put them, and those tagged 2 moved as one body. The undoped stacks' and crystalline oxides' values were calculated beforehand in the DFT code, with the same PAW files. A threshold shift is the vacuum step of a blank, which is the same stack with a layer of HfO₂, less this stack's.", "check_against_measurements": "This method missed its check: for six elements, differences between mean shifts were 0.32 V off, where 0.25 was allowed and predicting no change gives 0.44. That supports a large change's direction, and not its size. The other quantities are unchecked. No measured shift was compared for Be. Measured with Y alone, in other stacks: −0.14 V for 0.1 nm of its oxide, and −0.22 V for 0.7 nm (Zheng et al., IEEE Transactions on Electron Devices, 2022).", "limits": "There is no silicon channel, gate metal or fixed charge, and the layer was put at the interface by hand. The potentials have no explicit long-range electrostatics. PET-MAD's energies favour large dipoles more than r²SCAN's do, so it probably exaggerates differences between layers. The slab's free faces can set its gap. The melt's height is fixed by an assumed volume for each oxide, which the added thickness mostly repeats.", "note": "This is one small glass. Its step scatters from glass to glass by 0.6 to 1.2 V, depending on the layer, so only the mean of many is a prediction. A state's shares are as the DFT code divides it among the atoms, and another division would give other shares.", "zero_of_the_shifts": "The blank only adds HfO₂ to HfO₂, which should shift nothing, yet its vacuum step lies 0.26 ± 0.05 V from that of the stack with no layer, for an unknown cause. So the zero of these shifts is unsure by about that much, and those from the blank were mostly more negative than the measured ones. This layer's mean shift is negative from the blank and positive from the stack with no layer, so the calculation doesn't show which way it moves a threshold.", "threshold_shift_of_all_cells_V": {"mean": -0.084, "standard_error": 0.073, "cells": 128, "mean_from_the_stack_with_no_layer": 0.18}, "r2SCAN": {"vacuum_step_hafnia_less_silica_eV": -0.835, "slab_gap_eV": 4.554, "highest_filled_state_shares": {"O": 0.95, "Si": 0.0, "Hf": 0.04, "Be": 0.0, "Y": 0.0}, "lowest_empty_state_shares": {"O": 0.4, "Si": 0.0, "Hf": 0.57, "Be": 0.0, "Y": 0.02}, "threshold_shift_V": -1.02, "largest_force_left_eV_per_angstrom": 0.078, "dopants": {"Be": {"effective_coordination_number": 3.01, "oxygen_bond_angstrom": 1.568, "share_of_its_oxygens_on_Si": 0.47, "share_of_its_oxygens_on_Hf": 0.65}, "Y": {"effective_coordination_number": 5.1, "oxygen_bond_angstrom": 2.279, "share_of_its_oxygens_on_Si": 0.18, "share_of_its_oxygens_on_Hf": 0.91}}, "Si_O_Si_bridges": 43, "oxygens_on_one_Si": 10, "O_O_bonds": 0}, "structure_from_the_learned_potentials": {"cell_angstrom": [10.5, 10.5, 28.0], "elements": "O O O O O O O O O O Si O O Si O Si O Si Si Si O O Si O Si Si O O O O O O O O O Si Si Si Si O O O O Si Si Si Si O O O O O O Si O Si Si Si O Si Si O O O Si O O O O O O O Hf O O Hf O O O Hf Hf O Hf O Hf Hf Hf Hf O Hf O O Hf O O O Hf Hf Hf O O O O O O O O O O O O Hf Hf O Hf Hf O O O Hf O O Hf O O O O O Hf O O O O O O Hf O O Hf O O O O Hf O O O O Be O O Be Y O Y Be Be O O Be Be", "tags": "00000010100110011001011100111000000101111111001101010010101110101011111111121122221111221121212211222221111222121122121111112121212212212211222211111111111111111", "positions_angstrom": [[5.554, 1.892, 6.237], [6.562, 4.452, 5.729], [10.26, 9.547, 7.674], [0.335, 1.472, 8.793], [4.855, 10.169, 7.602], [3.696, 0.195, 5.261], [7.189, 2.652, 12.933], [0.95, 10.071, 5.348], [8.683, 8.257, 11.85], [6.982, 8.707, 7.702], [5.445, 3.518, 6.531], [2.602, 0.324, 11.999], [2.841, 1.695, 9.737], [2.313, 3.588, 6.165], [0.058, 5.784, 7.94], [3.702, 7.299, 9.865], [0.787, 7.971, 12.325], [0.138, 5.9, 6.326], [1.889, 1.726, 8.397], [3.659, 9.553, 12.039], [4.656, 7.613, 8.507], [2.328, 6.514, 9.394], [0.641, 6.641, 13.222], [7.861, 3.383, 9.492], [2.177, 0.62, 5.721], [10.296, 10.442, 9.003], [5.122, 1.416, 16.204], [9.89, 3.635, 12.624], [1.581, 3.703, 15.294], [8.821, 9.131, 5.644], [3.919, 3.954, 6.073], [5.776, 3.847, 8.121], [0.394, 7.495, 5.976], [2.238, 0.575, 7.329], [6.264, 9.827, 5.461], [5.935, 2.61, 11.864], [7.304, 8.705, 6.089], [2.919, 1.782, 11.372], [0.753, 5.984, 9.409], [7.682, 10.022, 14.716], [8.658, 0.59, 9.138], [6.81, 5.833, 10.067], [3.322, 8.646, 10.71], [0.766, 4.068, 11.837], [7.601, 5.665, 6.171], [6.919, 4.729, 8.925], [8.104, 1.83, 10.016], [3.44, 8.892, 13.502], [7.612, 5.646, 7.794], [4.51, 6.426, 11.001], [9.173, 5.46, 5.725], [9.003, 1.686, 11.374], [2.057, 3.175, 7.712], [10.387, 9.056, 6.132], [0.105, 9.634, 10.35], [5.102, 0.3, 6.117], [5.917, 5.736, 11.399], [5.566, 8.991, 8.467], [0.618, 4.595, 10.293], [10.131, 8.284, 11.172], [8.848, 2.373, 12.838], [7.103, 7.134, 5.634], [6.774, 6.251, 12.692], [1.957, 2.213, 5.299], [8.611, 0.6, 15.394], [1.336, 4.87, 5.815], [5.979, 9.451, 9.898], [7.998, 4.747, 15.343], [5.677, 4.144, 11.496], [10.296, 7.076, 10.104], [1.835, 2.859, 11.887], [6.532, 1.517, 10.695], [5.139, 8.184, 17.385], [9.535, 10.466, 16.588], [8.314, 4.461, 18.666], [1.249, 7.275, 21.207], [6.115, 6.368, 16.83], [1.754, 9.379, 15.582], [8.248, 5.909, 22.682], [9.999, 4.61, 22.311], [4.751, 2.026, 21.21], [4.751, 5.906, 22.679], [10.022, 5.964, 18.608], [9.982, 4.926, 16.784], [1.47, 3.141, 17.113], [6.267, 5.744, 14.813], [6.497, 9.859, 22.309], [6.502, 4.613, 22.31], [1.086, 9.814, 18.462], [6.359, 1.107, 17.893], [6.497, 8.386, 20.917], [2.467, 1.381, 16.855], [1.248, 2.024, 21.211], [10.1, 7.434, 17.034], [1.248, 8.715, 22.732], [8.247, 0.657, 22.686], [3.025, 5.613, 18.666], [10.022, 0.744, 18.409], [9.997, 9.86, 22.31], [3.0, 3.136, 20.925], [9.999, 3.136, 20.923], [8.246, 8.716, 22.729], [4.752, 3.466, 22.736], [6.341, 9.651, 17.832], [1.247, 1.81, 19.09], [4.819, 7.123, 19.062], [4.797, 4.584, 19.202], [4.745, 0.657, 22.682], [9.999, 8.386, 20.92], [2.999, 8.387, 20.92], [3.023, 6.812, 16.952], [8.248, 7.274, 21.204], [2.794, 0.508, 18.616], [1.304, 7.069, 19.064], [4.748, 7.274, 21.205], [3.0, 4.61, 22.312], [8.188, 6.912, 19.082], [1.25, 5.905, 22.68], [10.086, 2.387, 17.227], [6.564, 5.513, 18.705], [7.714, 7.394, 14.769], [5.339, 8.714, 15.307], [9.453, 6.336, 15.44], [7.679, 1.692, 16.226], [8.25, 3.467, 22.736], [8.167, 1.537, 18.886], [9.996, 5.857, 20.724], [3.429, 4.016, 17.294], [8.249, 2.023, 21.211], [4.619, 1.81, 18.904], [1.248, 3.464, 22.739], [2.991, 0.608, 20.725], [1.26, 4.596, 18.604], [2.999, 5.859, 20.725], [9.994, 0.608, 20.726], [1.473, 8.311, 17.106], [4.748, 8.714, 22.733], [6.496, 0.608, 20.725], [8.426, 3.488, 16.936], [3.563, 9.456, 17.518], [1.246, 0.656, 22.684], [6.5, 5.858, 20.722], [6.502, 3.137, 20.922], [2.997, 9.862, 22.31], [4.386, 2.155, 12.021], [5.154, 10.142, 12.158], [6.208, 3.421, 17.407], [5.148, 4.083, 15.025], [6.947, 8.777, 14.947], [0.994, 6.653, 14.812], [9.271, 1.545, 14.175], [4.415, 8.0, 14.23], [3.045, 5.182, 15.234], [4.486, 6.504, 14.208], [3.504, 0.027, 15.344], [5.452, 2.919, 15.998], [5.982, 10.441, 10.953], [1.436, 5.345, 12.632], [9.53, 6.316, 13.343], [8.214, 7.159, 12.839], [4.674, 3.395, 18.216]]}, "structure_after_r2SCAN": {"cell_angstrom": [10.5, 10.5, 28.0], "elements": "O O O O O O O O O O Si O O Si O Si O Si Si Si O O Si O Si Si O O O O O O O O O Si Si Si Si O O O O Si Si Si Si O O O O O O Si O Si Si Si O Si Si O O O Si O O O O O O O Hf O O Hf O O O Hf Hf O Hf O Hf Hf Hf Hf O Hf O O Hf O O O Hf Hf Hf O O O O O O O O O O O O Hf Hf O Hf Hf O O O Hf O O Hf O O O O O Hf O O O O O O Hf O O Hf O O O O Hf O O O O Be O O Be Y O Y Be Be O O Be Be", "tags": "00000010100110011001011100111000000101111111001101010010101110101011111111121122221111221121212211222221111222121122121111112121212212212211222211111111111111111", "positions_angstrom": [[5.554, 1.892, 6.237], [6.562, 4.452, 5.729], [10.26, 9.547, 7.674], [0.335, 1.472, 8.793], [4.855, 10.169, 7.602], [3.696, 0.195, 5.261], [7.051, 2.818, 12.816], [0.95, 10.071, 5.348], [8.473, 8.309, 11.716], [6.982, 8.707, 7.702], [5.445, 3.518, 6.531], [2.419, 0.448, 11.95], [2.835, 1.755, 9.73], [2.313, 3.588, 6.165], [0.058, 5.784, 7.94], [3.6, 7.375, 9.792], [0.567, 8.054, 12.293], [0.138, 5.9, 6.326], [1.889, 1.726, 8.397], [3.43, 9.636, 11.934], [4.656, 7.613, 8.507], [2.235, 6.591, 9.333], [0.376, 6.738, 13.178], [7.832, 3.397, 9.516], [2.177, 0.62, 5.721], [10.296, 10.442, 9.003], [4.645, 1.576, 15.997], [9.757, 3.696, 12.549], [1.145, 3.919, 15.067], [8.821, 9.131, 5.644], [3.919, 3.954, 6.073], [5.776, 3.847, 8.121], [0.394, 7.495, 5.976], [2.238, 0.575, 7.329], [6.264, 9.827, 5.461], [5.809, 2.681, 11.761], [7.304, 8.705, 6.089], [2.824, 1.892, 11.355], [0.68, 6.049, 9.405], [7.3, 10.191, 14.452], [8.635, 0.618, 9.109], [6.738, 5.879, 10.012], [3.164, 8.748, 10.575], [0.649, 4.156, 11.832], [7.601, 5.665, 6.171], [6.919, 4.729, 8.925], [8.026, 1.818, 10.002], [3.089, 8.989, 13.366], [7.612, 5.646, 7.794], [4.364, 6.49, 10.929], [9.173, 5.46, 5.725], [8.877, 1.676, 11.382], [2.057, 3.175, 7.712], [10.387, 9.056, 6.132], [0.031, 9.674, 10.367], [5.102, 0.3, 6.117], [5.755, 5.769, 11.272], [5.566, 8.991, 8.467], [0.537, 4.676, 10.292], [9.95, 8.331, 11.114], [8.69, 2.468, 12.782], [7.103, 7.134, 5.634], [6.556, 6.284, 12.582], [1.957, 2.213, 5.299], [8.171, 0.737, 15.252], [1.336, 4.87, 5.815], [5.976, 9.452, 9.899], [7.596, 4.876, 15.197], [5.489, 4.175, 11.284], [10.184, 7.132, 10.05], [1.759, 2.983, 11.876], [6.416, 1.538, 10.645], [4.669, 8.408, 17.15], [8.987, 10.564, 16.491], [7.842, 4.685, 18.472], [0.76, 7.552, 20.962], [5.652, 6.56, 16.625], [1.237, 9.623, 15.343], [7.76, 6.186, 22.438], [9.51, 4.887, 22.066], [4.262, 2.303, 20.965], [4.262, 6.183, 22.434], [9.558, 6.186, 18.395], [9.565, 5.04, 16.633], [0.968, 3.393, 16.893], [5.892, 5.877, 14.656], [6.008, 10.135, 22.064], [6.013, 4.89, 22.065], [0.632, 10.038, 18.21], [5.869, 1.312, 17.712], [6.009, 8.663, 20.672], [1.979, 1.619, 16.614], [0.759, 2.301, 20.966], [9.645, 7.599, 16.814], [0.759, 8.992, 22.487], [7.758, 0.934, 22.441], [2.575, 5.852, 18.434], [9.555, 0.931, 18.224], [9.508, 10.137, 22.065], [2.511, 3.412, 20.68], [9.51, 3.413, 20.678], [7.757, 8.992, 22.484], [4.264, 3.743, 22.491], [5.848, 9.864, 17.672], [0.773, 2.043, 18.851], [4.338, 7.368, 18.833], [4.332, 4.811, 18.968], [4.257, 0.934, 22.436], [9.51, 8.662, 20.675], [2.51, 8.664, 20.674], [2.618, 7.047, 16.721], [7.76, 7.551, 20.959], [2.314, 0.748, 18.361], [0.84, 7.314, 18.818], [4.259, 7.551, 20.96], [2.511, 4.887, 22.067], [7.715, 7.154, 18.835], [0.761, 6.182, 22.435], [9.638, 2.507, 16.968], [6.108, 5.735, 18.489], [7.386, 7.54, 14.578], [5.019, 8.854, 15.11], [9.059, 6.447, 15.274], [7.198, 1.846, 16.011], [7.761, 3.744, 22.491], [7.696, 1.84, 18.635], [9.507, 6.134, 20.479], [2.961, 4.235, 17.067], [7.76, 2.3, 20.966], [4.124, 2.055, 18.673], [0.76, 3.741, 22.494], [2.503, 0.885, 20.48], [0.815, 4.831, 18.412], [2.51, 6.136, 20.48], [9.506, 0.885, 20.481], [1.024, 8.514, 16.853], [4.26, 8.991, 22.488], [6.007, 0.885, 20.48], [7.974, 3.611, 16.8], [3.083, 9.683, 17.247], [0.757, 0.932, 22.439], [6.012, 6.135, 20.477], [6.013, 3.414, 20.677], [2.509, 10.138, 22.065], [4.282, 2.211, 12.033], [4.935, 10.171, 12.071], [5.735, 3.586, 17.188], [4.76, 4.214, 14.792], [6.598, 8.924, 14.725], [0.649, 6.81, 14.767], [9.012, 1.665, 14.144], [4.094, 8.135, 14.075], [2.678, 5.336, 15.024], [4.148, 6.646, 14.003], [2.985, 0.263, 15.096], [5.034, 3.056, 15.772], [5.851, 10.462, 10.93], [1.251, 5.461, 12.644], [9.27, 6.366, 13.198], [7.957, 7.225, 12.698], [4.208, 3.624, 17.975]]}, "run_times": ["melt and quench of 2 cells with the learned potential PET-MAD, 64 runs (161 atoms): 2,073 to 7,025 s each on 4 vCPUs (AMD EPYC, Intel Xeon).", "r²SCAN relaxation, 128 runs (161 atoms): 112 to 794 s each on 16 vCPUs (AMD EPYC, Intel Xeon).", "HSE06 single point, 4 runs (161 atoms): 350 to 705 s each on 16 vCPUs (AMD EPYC, Intel Xeon)."]}